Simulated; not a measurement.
{"formula": "AgTe2", "space_group": "P6_3/mmc", "property": "relaxed structure and formation energy", "method": {"name": "r²SCAN+rVV10", "program": "dft"}, "notes": ["A learned potential took the relaxation's first steps, and DFT finished it. No distortion of lower symmetry was looked for, except any that an order of spins or orbitals brings, so the crystal may be unstable against one.", "The values with spin–orbit coupling rest on a further run, with no atom moved. All the others leave it out.", "The hull is built from a list of measured and predicted phases of these elements, in the same method. Most of those were relaxed by a learned potential and then loosely by DFT, which in a few left the potential's cell as it was.", "In our tests the cohesive energies of 22 transition metals missed by 0.4 eV per atom on average, and a compound carries its elements' errors in proportion.", "The states at the Fermi level are averaged over about 0.1 eV.", "The formation energy is relative to fcc Ag and trigonal Te."], "structure": {"cell": {"a": 4.343, "c": 11.246}, "sites": [["Ag", "2a", 0, 0, 0], ["Te", "4f", "1/3", "2/3", 0.1291]], "relaxed_in": "r²SCAN+rVV10", "before_relaxation": {"source": "a calculated one from the Alexandria database", "space_group": "P6_3/mmc", "cell": {"a": 4.46, "c": 11.159}, "sites": [["Ag", "2a", 0, 0, 0], ["Te", "4f", "1/3", "2/3", 0.1268]]}}, "values": {"formation_energy_eV_per_atom": 0.014, "energy_above_hull_meV_per_atom": 54, "cohesive_energy_eV_per_atom": 2.71, "band_gap_eV": 0.0, "states_at_fermi_level_per_eV_per_atom": 0.46, "unenhanced_sommerfeld_coefficient_mJ_per_K2_per_mol_of_atoms": 1.09, "density_g_per_cm3": 6.56, "volume_Å3_per_atom": 30.62, "magnetic_order": "none", "formation_energy_with_spin_orbit_eV_per_atom": 0.009, "band_gap_with_spin_orbit_eV": 0.0, "states_at_fermi_level_with_spin_orbit_per_eV_per_atom": 0.45, "dimensions_of_bonding": 3, "is_polar": false, "nearest_neighbours_Å": {"Te–Te": 2.72, "Ag–Te": 2.9}, "neighbours": {"Ag": "6 Te at 2.90 Å [AgTe₆ octahedron, angles 83 to 97°]", "Te": "1 Te at 2.72 Å and 3 Ag at 2.90 Å"}, "lowest_mixture_of_other_formulas": [{"formula": "Ag2Te", "space_group": "P2_1/c", "share_of_atoms": 0.5, "formation_energy_eV_per_atom": -0.081, "structure_is_from": "the Materials Project"}, {"formula": "Te", "share_of_atoms": 0.5}], "energy_above_that_mixture_meV_per_atom": 54}, "notes_on_the_results": {"notes": ["Through its 6 Te, Ag shares edges with 6 Ag.", "Another structure of this formula, one built by analogy with a form of CuTe₂, in space group Pa-3, lies 45 meV per atom below the crystal. That structure has a formation energy of −0.031 eV per atom and 28.1 Å³ per atom, and is listed with 12 atoms in its primitive cell. On its own mesh of k-points, that structure's gap is zero in r²SCAN+rVV10.", "No lower state came from starting with parallel spins. The first, coarse run had moments, which died in the relaxation."], "on_the_method": {"known_error": "On compounds with a large volume per atom in our tests, it missed measured formation enthalpies by 0.06 eV per atom and volumes by 1.7% on average. Its competing phases and elements may have used any of our builds. Put on one zero, their energies agreed within 0.13 meV per atom in nine of ten, but about one magnetic run in fifty ended in another state."}}, "run_times": {"relaxation_and_ground_state": ["The learned potential PET-MAD, first guess at the structure, which DFT may not use (6 atoms): 8 s on 4 vCPUs (Intel Xeon).", "r²SCAN+rVV10 single point, 5 runs (6 atoms): from 7 s (256 k-points, light settings) to 13 s (256 k-points, spin-polarised, light settings) on 4 vCPUs (Intel Xeon), summing to 53 s.", "r²SCAN+rVV10 relaxation, 2 runs (6 atoms): 9 s (720 k-points, 4 steps) and 13 s (324 k-points, spin-polarised, 6 steps) on 16 vCPUs (Intel Xeon).", "r²SCAN+rVV10 single point with band energies (6 atoms, 324 k-points, bands at 120 k-points): 9 s on 16 vCPUs (Intel Xeon).", "r²SCAN+rVV10 single point with density of states (6 atoms, 147 k-points, 1,176-point k-mesh for the density of states): 14 s on 4 vCPUs (Intel Xeon).", "r²SCAN+rVV10+SOC single point with density of states (6 atoms, 147 k-points, 1,176-point k-mesh for the density of states): 16 s on 16 vCPUs (Intel Xeon).", "Together these used 18 vCPU-minutes."]}}